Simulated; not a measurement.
{"formula": "FeB", "space_group": "Pnma", "property": "the elastic constants, and the bulk, shear and Young's moduli, in HSE06+D3", "method": {"name": "small strains in HSE06, starting from the crystal as relaxed in HSE06+D3", "program": "dft", "run_in": "HSE06+D3", "in_general": "The crystal is relaxed in HSE06, with D3 dispersion if its ground state is in HSE06+D3 or has layers, chains or molecules, and strained slightly along each independent direction, in its magnetic order. Each cell's atoms are relaxed on a coarse k-mesh, and r²SCAN's change of stress on a fine one corrects for that, except in magnetic, correlated or nearly gapless insulators. The moduli are Hill's means at 0 K. The DFT code relaxes the crystal and each strained cell's atoms, and gives the stresses. Our own scripts combine them and fit the constants."}, "caution": "Some of these results are doubtful; see the notes after them.", "values": {"bulk_modulus_in_HSE06+D3_in_GPa": 174, "shear_modulus_in_HSE06+D3_in_GPa": 150, "Young's_modulus_in_HSE06+D3_in_GPa": 349}, "structure": {"cell": {"a": 5.565, "b": 2.937, "c": 4.169}, "sites": [["Fe", "4c", 0.17, 0.25, 0.1141], ["B", "4c", 0.0305, 0.25, 0.5951]], "relaxed_in": "HSE06+D3", "starting_structure": "a measured one from the Crystallography Open Database"}, "notes_on_the_results": {"notes": ["The DFT code strained the relaxed crystal in HSE06+D3. Its largest moment is 2.91 μB. Its stresses are corrected for a coarse k-mesh by runs of r²SCAN+rVV10. r²SCAN+rVV10 has next to no gap there, so a second coarse mesh checks that correction. HSE06 is poor for d metals. In a magnetic alloy or element, HSE06+D3 has several states of the d orbitals, and one of lower symmetry may lie below this one. In our tests in HSE06 one did in four of eight such metals, by 0.04 to 0.21 eV per atom.", "Elastic constants in GPa (atoms relaxed under strains of about 2%, x along a and y in the plane of a and b): C₁₁ = 312, C₁₂ = 51.9, C₁₃ = 103, C₂₂ = 499, C₂₃ = 44.0, C₃₃ = 369, C₄₄ = 148, C₅₅ = 126, C₆₆ = 164.", "A polycrystal, by Hill's mean: bulk modulus 174 GPa, shear modulus 150 GPa, Young's modulus 349 GPa, Poisson's ratio 0.17.", "With 256 k-points on the coarse mesh in place of 216, the bulk and shear moduli are 179 and 152 GPa, and single strains' stiffnesses move by up to 5%.", "Held at HSE06+D3's lattice and not its own, and with its atoms relaxed, r²SCAN+rVV10 gives a bulk modulus of 191 GPa and a shear modulus of 141 GPa."], "on_the_method": {"caveats": ["The DFT code strained the relaxed crystal in HSE06+D3. Its largest moment is 2.91 μB. Its stresses are corrected for a coarse k-mesh by runs of r²SCAN+rVV10.", "With 256 k-points on the coarse mesh in place of 216, the bulk and shear moduli are 179 and 152 GPa, and single strains' stiffnesses move by up to 5%.", "r²SCAN+rVV10 has next to no gap there, so a second coarse mesh checks that correction. HSE06 is poor for d metals. In a magnetic alloy or element, HSE06+D3 has several states of the d orbitals, and one of lower symmetry may lie below this one. In our tests in HSE06 one did in four of eight such metals, by 0.04 to 0.21 eV per atom."]}}, "run_times": {"this_calculation": ["r²SCAN+rVV10 relaxation in a fixed cell for the elastic constants, 7 runs (8 atoms, 4,416 k-points, spin-polarised): from 3.1 min to 8.4 min (both of those: 5 steps) on 16 vCPUs, summing to 35 min.", "HSE06+D3 relaxation in a fixed cell for the elastic constants, 7 runs (8 atoms, 216 k-points, spin-polarised): from 2.6 min (5 steps) to 8.1 min (7 steps) on 16 vCPUs, summing to 39 min.", "r²SCAN+rVV10 single point for the elastic constants, 13 runs (8 atoms, spin-polarised): from 16 s (216 k-points) to 24 s (256 k-points) on 4 vCPUs (AMD EPYC), summing to 4.2 min.", "r²SCAN+rVV10 single point for the elastic constants, 7 runs (8 atoms, 4,416 k-points, spin-polarised): 59 s to 3.1 min each on 16 vCPUs, summing to 13 min.", "HSE06+D3 single point for the elastic constants, 6 runs (8 atoms, 256 k-points, spin-polarised): 1.8 to 3.7 min each on 16 vCPUs, summing to 17 min.", "Together these used 28 vCPU-hours."]}}